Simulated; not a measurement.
{"formula": "Zn2(O2)F4", "space_group": "C2/m", "property": "Bader charges", "method": {"name": "r²SCAN+rVV10, with Bader's analysis of the density", "program": "our DFT code", "known_error": "In our tests on over 100 crystals, our DFT code's and VASP's mean charges of an element differed by 0.01 e in the median, and by about 0.3 e at most, in perchlorates, where our DFT code's match a calculation with all the electrons."}, "notes": ["A Bader charge is not an oxidation state: in a salt it's usually smaller, and in an alloy it also counts how the atoms share the space.", "Our own script averages the atoms' charges, and gives any maximum of the density on a bond between two like atoms of a non-metal or metalloid to those atoms.", "The remaining notes are on the crystal's structure and ground state.", "Where the moments lie on non-metals, the gap in r²SCAN+rVV10 can be far narrower than a hybrid functional's.", "r²SCAN+rVV10 can choose the wrong magnetic order, or give one to a crystal that really has none."], "caution": "The crystal's structure or ground state is in some doubt; see the notes after the results.", "values": {"mean_charges_e": {"Zn": 1.51, "O": 0.0, "F": -0.75}, "mean_basin_volumes_Å3": {"Zn": 8.8, "O": 15.0, "F": 13.3}}, "structure": {"cell": {"a": 5.416, "b": 3.12, "c": 12.095, "beta": 99.32}, "sites": [["Zn", "4i", 0.1059, 0, 0.3313], ["O", "4i", 0.0048, 0, 0.9509], ["F", "4i", 0.1986, 0, 0.5891], ["F", "4i", 0.41, 0, 0.2509]], "relaxed_in": "r²SCAN+rVV10", "starting_structure": "a calculated one from the Alexandria database"}, "ground_state": {"method": "r²SCAN+rVV10", "program": "our DFT code", "energy_above_hull_meV_per_atom": 71, "magnetic_order": "antiferromagnetic"}, "notes_on_the_results": {"notes": ["The remaining notes are on the crystal's structure and ground state.", "In its magnetic order, a distortion strains the crystal by up to 0.2% and shifts atoms by up to 0.08 Å, which is averaged out in the structure that is given."]}, "run_times": {"this_property": ["Our DFT code, r²SCAN+rVV10 single point with Bader charges (16 atoms, 216 k-points, spin-polarised): 48 s on 16 vCPUs (Intel Xeon)."]}}